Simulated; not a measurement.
{"formula": "NbPd9Au2", "space_group": "P4/mmm", "property": "Bader charges", "method": {"name": "r²SCAN, with Bader's analysis of the density", "program": "our DFT code", "known_error": "In our tests on over 100 crystals, our DFT code's and VASP's mean charges of an element differed by 0.01 e in the median, and by about 0.3 e at most, in perchlorates, where our DFT code's match a calculation with all the electrons."}, "notes": ["Sites are numbered by element in the order of the structure's list, and are given only where an element's atoms differ by 0.05 e or more.", "A Bader charge is not an oxidation state: in a salt it's usually smaller, and in an alloy it also counts how the atoms share the space.", "Our own script averages the atoms' charges, and gives any maximum of the density on a bond between two like atoms of a non-metal or metalloid to those atoms.", "Electrons between the atoms, as in an electride, count as an atom's unless the density has a maximum there.", "The values leave out spin–orbit coupling."], "structure": {"cell": {"a": 3.954, "c": 11.88}, "sites": [["Nb", "1a", 0, 0, 0], ["Pd", "1c", 0.5, 0.5, 0], ["Pd", "2e", 0, 0.5, 0.5], ["Pd", "2h", 0.5, 0.5, 0.3282], ["Pd", "4i", 0, 0.5, 0.1588], ["Au", "2g", 0, 0, 0.3336]], "relaxed_in": "r²SCAN", "starting_structure": "a calculated one from the Alexandria database"}, "values": {"mean_charges_e": {"Nb": 1.58, "Pd": -0.13, "Au": -0.18}, "charges_of_unlike_sites_e": {"Pd1": -0.39, "Pd2": 0.04, "Pd3": 0.02, "Pd4": -0.23}, "mean_basin_volumes_Å3": {"Nb": 12.4, "Pd": 15.4, "Au": 17.5}}, "ground_state": {"method": "r²SCAN", "program": "our DFT code", "energy_above_hull_meV_per_atom": 27, "magnetic_order": "none"}, "run_times": {"this_property": ["Our DFT code, r²SCAN single point with Bader charges (12 atoms, 486 k-points): 52 s on 4 vCPUs (Intel Xeon)."]}}